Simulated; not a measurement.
{"material": "amorphous SiO₂/largely crystalline HfO₂ with an oxide layer of 75% Sm and 25% P", "family": "dipole layers between amorphous silica and largely crystalline hafnia", "design": {"dopant": "Sm", "codopant": "P", "share": 25}, "added_cations_1e14_per_cm2": {"P": 1.81, "Sm": 5.44}, "method": "Learned potentials made this structure. NEP89 quenched the two films, and PET-MAD relaxed them, and then, with every mass set to 25 u, melted the middle of the stack at 5000 K, held it at 3200 K for 4.5 ps, cooled it to 1400 K in 9 ps and then to 100 K, and relaxed it. r²SCAN in our DFT code at 500 eV (PAW, Γ point, dipole correction) then relaxed it for up to 12 steps, towards 0.12 eV/Å. Atoms tagged 0 stayed where the potentials put them, and those tagged 2 moved as one body. The undoped stacks' and crystalline oxides' values were calculated beforehand in our DFT code, with the same PAW files. A threshold shift is the vacuum step of a blank, which is the same stack with a layer of HfO₂, less this stack's. The learned potential is poor for open 4f shells, so it melted Y in place of Sm, and only the DFT relaxation tells the two apart. There Sm is trivalent, with its 4f electrons held in the core, so their levels are left out of the gap. In trials with P alone, no chain of bonds joined the silica to the hafnia in 3 of 16 cells. The shift of such a cell is that of two separate faces with the oxide between them, and not of a bonded gate stack.", "check_against_measurements": "This method missed its check: for six elements, differences between mean shifts were 0.32 V off, where 0.25 was allowed and predicting no change gives 0.44. That supports a large change's direction, and not its size. The other quantities are unchecked. No measured shift was compared for P. No measured shift was compared for Sm.", "limits": "There is no silicon channel, gate metal or fixed charge, and the layer was put at the interface by hand. The potentials have no explicit long-range electrostatics. PET-MAD's energies favour large dipoles more than r²SCAN's do, so it probably exaggerates differences between layers. The slab's free faces can set its gap. The melt's height is fixed by an assumed volume for each oxide, which the added thickness mostly repeats.", "note": "This is one small glass. Its step scatters from glass to glass by 0.6 to 1.2 V, depending on the layer, so only the mean of many is a prediction. A state's shares are as our DFT code divides it among the atoms, and another division would give other shares.", "caution": "Some of these results are doubtful; see the notes after them.", "zero_of_the_shifts": "The blank only adds HfO₂ to HfO₂, which should shift nothing, yet its vacuum step lies 0.26 ± 0.05 V from that of the stack with no layer, for an unknown cause. So the zero of these shifts is unsure by about that much, and those from the blank were mostly more negative than the measured ones.", "threshold_shift_of_all_cells_V": {"mean": -0.531, "standard_error": 0.08, "cells": 126, "mean_from_the_stack_with_no_layer": -0.278}, "r2SCAN": {"vacuum_step_hafnia_less_silica_eV": -0.781, "slab_gap_eV": 4.27, "highest_filled_state_shares": {"Si": 0.0, "O": 0.96, "Hf": 0.04, "P": 0.0, "Sm": 0.0}, "lowest_empty_state_shares": {"Si": 0.03, "O": 0.54, "Hf": 0.18, "P": 0.0, "Sm": 0.24}, "threshold_shift_V": -0.762, "largest_force_left_eV_per_angstrom": 0.231, "dopants": {"P": {"effective_coordination_number": 3.94, "oxygen_bond_angstrom": 1.539, "share_of_its_oxygens_on_Si": 0.12, "share_of_its_oxygens_on_Hf": 0.38}, "Sm": {"effective_coordination_number": 5.88, "oxygen_bond_angstrom": 2.352, "share_of_its_oxygens_on_Si": 0.38, "share_of_its_oxygens_on_Hf": 0.5}}, "Si_O_Si_bridges": 43, "oxygens_on_one_Si": 10, "O_O_bonds": 0}, "structure_from_the_learned_potentials": {"cell_angstrom": [10.5, 10.5, 30.0], "elements": "Si O Si Si Si O O O O Si O O Si O O O O O Si O O Si O O Si Si O Si O Si O O O O Si O O Si O Si O O O Si Si O Si Si Si O Si O O O Si O O O O O O O O Si O O O O O Si O O Hf O Hf O O O O O O Hf O O O Hf Hf O Hf O O Hf Hf Hf O O Hf O Hf O O Hf Hf Hf O Hf O O O Hf O O Hf Hf Hf O O O O O O Hf O O Hf O O O O O O O O O O Hf O O Hf Hf O O O O P O O O O O Sm O Sm O Sm O O O Sm O O Sm O P O Sm", "tags": "0000100111000100000111001101100111011011100001101100001110011011110010002212121222122121222221112111211221222211221221211221112222211111121111111111111111111111111111", "positions_angstrom": [[8.664, 9.329, 6.486], [10.185, 8.838, 6.426], [7.684, 6.596, 6.34], [7.259, 2.282, 8.765], [7.989, 8.632, 11.72], [2.057, 10.131, 6.408], [5.978, 1.662, 7.972], [2.662, 5.066, 11.969], [4.214, 7.212, 12.331], [2.768, 2.366, 9.347], [9.453, 3.037, 5.493], [3.985, 9.291, 7.883], [4.941, 5.082, 6.513], [2.031, 9.911, 10.676], [10.035, 4.465, 7.742], [1.264, 8.725, 8.471], [8.048, 9.364, 8.007], [1.68, 3.224, 8.539], [7.469, 8.053, 8.806], [4.481, 9.679, 13.19], [3.209, 7.681, 9.716], [1.486, 0.687, 11.497], [6.226, 5.941, 5.996], [8.746, 0.332, 5.876], [5.213, 4.359, 9.425], [4.183, 5.631, 11.968], [8.416, 2.32, 7.65], [8.659, 1.168, 11.394], [4.124, 3.182, 9.613], [5.539, 1.998, 6.426], [4.389, 0.881, 6.156], [0.246, 5.996, 12.665], [0.775, 7.737, 10.936], [8.007, 1.61, 10.0], [3.386, 0.126, 7.197], [2.182, 1.972, 10.803], [0.635, 4.805, 10.277], [2.026, 5.938, 6.36], [8.027, 10.2, 11.543], [5.057, 8.628, 12.155], [6.694, 3.711, 9.33], [6.88, 1.986, 5.503], [7.811, 8.13, 5.738], [4.512, 8.522, 9.184], [0.859, 4.606, 8.656], [10.329, 0.902, 11.398], [0.703, 10.217, 16.916], [1.22, 8.806, 6.85], [1.054, 4.756, 11.872], [4.994, 5.437, 10.593], [9.922, 4.499, 6.113], [8.8, 5.603, 5.717], [1.813, 5.718, 7.961], [5.887, 7.891, 8.665], [0.334, 7.62, 12.498], [0.487, 3.594, 12.842], [6.628, 8.28, 12.49], [4.932, 5.23, 8.116], [3.539, 5.602, 5.894], [1.764, 0.574, 13.084], [0.589, 0.962, 15.89], [0.9, 5.006, 5.596], [4.991, 9.201, 10.609], [1.808, 8.486, 9.947], [8.073, 7.92, 10.286], [9.266, 8.208, 12.695], [4.967, 3.49, 6.202], [1.839, 7.519, 6.107], [1.203, 8.307, 13.634], [8.409, 1.913, 6.079], [7.998, 6.759, 7.954], [3.024, 1.074, 8.44], [6.153, 5.25, 22.982], [7.265, 3.5, 22.691], [10.18, 0.016, 20.304], [9.986, 10.498, 22.494], [5.844, 1.75, 20.921], [7.596, 1.751, 24.505], [5.236, 2.459, 16.388], [4.787, 1.747, 24.457], [9.985, 3.493, 22.489], [3.489, 10.497, 24.08], [0.417, 6.481, 18.647], [2.017, 10.496, 22.688], [7.266, 0.002, 22.692], [4.779, 10.469, 20.326], [0.901, 1.747, 22.97], [7.497, 8.728, 16.422], [0.903, 8.747, 22.973], [2.345, 8.748, 24.503], [2.344, 1.75, 24.496], [8.741, 3.497, 24.078], [0.903, 5.246, 22.971], [9.604, 6.602, 17.096], [3.532, 8.771, 19.847], [4.344, 8.355, 15.965], [6.154, 8.751, 22.98], [0.786, 3.551, 18.764], [9.91, 7.076, 20.278], [8.587, 3.257, 18.983], [4.737, 0.0, 22.497], [7.237, 4.749, 19.119], [3.546, 8.367, 17.781], [8.74, 10.5, 24.08], [7.598, 5.248, 24.507], [4.772, 7.075, 20.372], [10.039, 1.748, 24.45], [4.787, 5.249, 24.456], [2.015, 6.997, 22.689], [6.151, 1.75, 22.98], [6.939, 4.004, 14.588], [6.133, 6.393, 14.414], [3.49, 6.996, 24.081], [3.487, 3.497, 24.08], [2.062, 5.134, 18.817], [9.984, 6.996, 22.49], [4.787, 8.747, 24.453], [3.514, 5.166, 20.183], [2.344, 5.247, 24.502], [0.244, 0.29, 18.352], [8.717, 5.378, 20.367], [8.743, 6.998, 24.081], [7.597, 8.754, 24.507], [0.361, 1.81, 20.86], [4.413, 3.141, 20.433], [5.654, 3.27, 18.779], [4.736, 6.998, 22.496], [10.039, 5.246, 24.446], [4.736, 3.498, 22.498], [2.016, 3.499, 22.685], [10.039, 8.743, 24.449], [9.11, 6.816, 15.102], [0.51, 8.736, 20.842], [5.899, 8.695, 20.919], [3.427, 1.513, 20.144], [8.859, 8.829, 15.01], [0.799, 5.268, 20.811], [7.265, 7.001, 22.697], [7.585, 9.975, 18.207], [10.062, 3.676, 20.359], [8.648, 0.13, 14.346], [5.659, 10.225, 18.55], [6.04, 5.353, 20.697], [2.738, 6.635, 17.697], [4.891, 3.552, 17.368], [7.828, 5.962, 17.67], [8.053, 1.023, 17.052], [3.415, 3.688, 17.812], [5.286, 7.326, 18.483], [8.329, 0.205, 19.891], [10.347, 1.564, 13.806], [8.409, 2.113, 12.646], [9.32, 4.768, 14.2], [7.644, 5.367, 12.708], [6.058, 6.97, 16.437], [5.52, 4.9, 17.04], [9.186, 2.795, 15.195], [10.18, 4.852, 16.479], [2.872, 9.426, 14.504], [2.219, 9.657, 16.837], [10.27, 8.917, 16.432], [9.919, 2.579, 17.229], [8.887, 8.185, 18.966], [6.474, 5.132, 13.646], [5.094, 4.706, 12.994], [7.251, 1.82, 15.117]]}, "structure_after_r2SCAN": {"cell_angstrom": [10.5, 10.5, 30.0], "elements": "Si O Si Si Si O O O O Si O O Si O O O O O Si O O Si O O Si Si O Si O Si O O O O Si O O Si O Si O O O Si Si O Si Si Si O Si O O O Si O O O O O O O O Si O O O O O Si O O Hf O Hf O O O O O O Hf O O O Hf Hf O Hf O O Hf Hf Hf O O Hf O Hf O O Hf Hf Hf O Hf O O O Hf O O Hf Hf Hf O O O O O O Hf O O Hf O O O O O O O O O O Hf O O Hf Hf O O O O P O O O O O Sm O Sm O Sm O O O Sm O O Sm O P O Sm", "tags": "0000100111000100000111001101100111011011100001101100001110011011110010002212121222122121222221112111211221222211221221211221112222211111121111111111111111111111111111", "positions_angstrom": [[8.664, 9.329, 6.486], [10.185, 8.838, 6.426], [7.684, 6.596, 6.34], [7.259, 2.282, 8.765], [7.914, 8.619, 11.736], [2.057, 10.131, 6.408], [5.978, 1.662, 7.972], [2.607, 5.09, 11.871], [4.132, 7.21, 12.326], [2.774, 2.37, 9.341], [9.453, 3.037, 5.493], [3.985, 9.291, 7.883], [4.941, 5.082, 6.513], [2.11, 9.92, 10.608], [10.035, 4.465, 7.742], [1.264, 8.725, 8.471], [8.048, 9.364, 8.007], [1.68, 3.224, 8.539], [7.469, 8.053, 8.806], [4.455, 9.676, 13.188], [3.211, 7.656, 9.693], [1.508, 0.657, 11.441], [6.226, 5.941, 5.996], [8.746, 0.332, 5.876], [5.216, 4.367, 9.43], [4.127, 5.632, 11.929], [8.416, 2.32, 7.65], [8.666, 1.118, 11.361], [4.127, 3.188, 9.616], [5.539, 1.998, 6.426], [4.389, 0.881, 6.156], [0.228, 6.019, 12.64], [0.798, 7.811, 10.988], [8.003, 1.565, 9.972], [3.386, 0.126, 7.197], [2.159, 1.979, 10.779], [0.566, 4.844, 10.246], [2.026, 5.938, 6.36], [7.955, 10.191, 11.565], [5.006, 8.613, 12.153], [6.696, 3.707, 9.337], [6.88, 1.986, 5.503], [7.811, 8.13, 5.738], [4.512, 8.522, 9.184], [0.859, 4.606, 8.656], [10.336, 0.793, 11.339], [0.851, 10.057, 17.032], [1.22, 8.806, 6.85], [1.012, 4.78, 11.825], [4.992, 5.462, 10.583], [9.922, 4.499, 6.113], [8.8, 5.603, 5.717], [1.813, 5.718, 7.961], [5.887, 7.891, 8.665], [0.244, 7.642, 12.502], [0.455, 3.598, 12.757], [6.558, 8.229, 12.482], [4.932, 5.23, 8.116], [3.539, 5.602, 5.894], [1.823, 0.528, 13.01], [0.611, 0.616, 15.821], [0.9, 5.006, 5.596], [4.961, 9.2, 10.611], [1.829, 8.485, 9.938], [8.054, 7.93, 10.289], [9.183, 8.161, 12.677], [4.967, 3.49, 6.202], [1.839, 7.519, 6.107], [0.93, 8.352, 13.768], [8.409, 1.913, 6.079], [7.998, 6.759, 7.954], [3.024, 1.074, 8.44], [6.253, 5.278, 23.02], [7.365, 3.528, 22.73], [10.172, 0.003, 20.369], [10.086, 10.526, 22.532], [5.914, 1.761, 20.971], [7.695, 1.779, 24.544], [5.307, 2.532, 16.489], [4.886, 1.776, 24.496], [10.085, 3.521, 22.528], [3.589, 10.525, 24.119], [0.455, 6.567, 18.71], [2.117, 10.525, 22.727], [7.366, 0.03, 22.731], [4.816, 10.507, 20.39], [1.001, 1.775, 23.009], [7.839, 8.926, 16.551], [1.003, 8.776, 23.012], [2.445, 8.776, 24.542], [2.444, 1.778, 24.535], [8.841, 3.526, 24.117], [1.003, 5.274, 23.01], [9.901, 6.507, 17.007], [3.66, 8.755, 19.893], [4.549, 8.457, 16.011], [6.254, 8.78, 23.018], [0.924, 3.661, 18.773], [9.973, 7.171, 20.362], [8.73, 3.374, 18.978], [4.837, 0.028, 22.536], [7.379, 4.848, 19.147], [3.774, 8.373, 17.834], [8.84, 10.528, 24.119], [7.697, 5.277, 24.546], [4.919, 7.103, 20.428], [10.139, 1.776, 24.489], [4.887, 5.277, 24.495], [2.115, 7.026, 22.728], [6.251, 1.779, 23.02], [6.845, 3.907, 14.486], [5.87, 6.242, 14.49], [3.589, 7.025, 24.12], [3.587, 3.526, 24.119], [2.172, 5.25, 18.932], [10.084, 7.024, 22.528], [4.887, 8.775, 24.492], [3.637, 5.264, 20.273], [2.444, 5.275, 24.541], [0.282, 0.244, 18.368], [8.846, 5.426, 20.453], [8.843, 7.026, 24.12], [7.697, 8.782, 24.546], [0.45, 1.816, 20.86], [4.529, 3.184, 20.484], [5.836, 3.253, 18.889], [4.836, 7.026, 22.536], [10.139, 5.274, 24.485], [4.836, 3.526, 22.537], [2.116, 3.527, 22.724], [10.139, 8.771, 24.488], [8.877, 6.851, 15.176], [0.671, 8.755, 20.912], [6.016, 8.747, 20.96], [3.514, 1.582, 20.164], [9.17, 8.854, 15.074], [0.936, 5.295, 20.85], [7.365, 7.029, 22.736], [7.672, 10.116, 18.376], [10.191, 3.712, 20.39], [8.642, 0.045, 14.325], [5.714, 10.249, 18.613], [6.176, 5.38, 20.742], [2.804, 6.714, 17.724], [5.123, 3.63, 17.501], [8.175, 6.166, 17.852], [8.101, 1.124, 17.143], [3.665, 3.904, 17.911], [5.456, 7.293, 18.513], [8.41, 0.618, 19.904], [10.375, 1.513, 13.783], [8.456, 2.106, 12.585], [9.192, 4.724, 14.088], [7.424, 5.417, 12.683], [6.413, 7.083, 16.423], [5.994, 4.882, 17.23], [9.175, 2.759, 15.214], [10.394, 4.833, 16.265], [2.852, 9.422, 14.59], [2.422, 9.712, 17.011], [10.575, 8.651, 16.56], [10.013, 2.485, 17.279], [8.967, 8.625, 19.43], [6.297, 5.072, 13.642], [4.94, 4.627, 12.951], [7.194, 1.713, 15.18]]}, "notes_on_the_results": {"known_limit": "Where our DFT code holds a lanthanide's 4f shell in the core, it uses pslibrary's PAW files with an added f projector. That projector was set by agreement with VASP, so a repeat in VASP isn't wholly independent. "}, "run_times": ["melt and quench of 2 cells with the learned potential PET-MAD, 64 runs (166 atoms): 2,978 to 6,451 s each on 4 vCPUs (AMD EPYC, Intel Xeon).", "r²SCAN relaxation in our DFT code, 128 runs (166 atoms): 169 to 1,270 s each on 16 vCPUs (AMD EPYC, Intel Xeon).", "HSE06 single point in our DFT code, 3 runs (166 atoms): 434 to 578 s each on 16 vCPUs (AMD EPYC)."]}